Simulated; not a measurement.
{"formula": "CaGa2Se4", "space_group": "I422", "property": "point defect", "of": {"defect": "Li on Ca's site"}, "method": {"name": "r²SCAN+rVV10 supercell at one k-point, searched from several starting structures in PBEsol, corrected for its size, and set against HSE06's band edges", "program": "VASP 6.6.1, with our DFT code for the band edges and the permittivity, and pydefect 0.10.1 for the correction", "known_error": "Twenty-four acceptors' levels were 0.26 eV from measured ones on average, and mostly too deep, and localised holes were up to 0.8 eV too deep; formation energies were 0.5 eV off for Schottky and Frenkel pairs, nearly all in halides, and a like calculation of neutral oxygen vacancies was 0.8 eV off."}, "notes": ["Charges from +3 to −1 were calculated, in a supercell of 56 atoms whose images lie 12.3 Å apart. There, at one mean-value k-point, away from Γ, VASP relaxed 16 defect structures with PBEsol, and then, with r²SCAN+rVV10, the best at each charge that the defect held. A relaxation stops, often at its first step in the second functional, once it is predicted to gain under 4 meV more in the first or 8 meV in the second, and that gain is counted. One that runs out of steps may have up to 50 meV left. The size correction (after Kumagai and Oba) uses a static permittivity of 11.6 to 18.2 by axis.", "The remaining notes are on the crystal's structure and ground state.", "The gap in r²SCAN+rVV10 is typically 20 to 30% too narrow, by our tests."], "caution": "Some of these results are doubtful; see the notes after them.", "values": {"host_band_gap_eV": 2.63, "stable_charges": [0, -1], "further_charges_may_be_stable": true, "transition_levels": [{"charges": "0/-1", "above_valence_band_eV": 0.35, "below_conduction_band_eV": 2.28}], "formation_energy_with_fermi_level_at_valence_band_top_eV": {"+1": 1.56, "0": 1.06, "-1": 1.41}, "formation_energy_with_fermi_level_in_mid_gap_eV": 0.1, "growth_for_these_energies": {"favours_the_defect": "most", "chemical_potentials_from_elements_at_0_K_eV": {"Li": -2.42, "Ca": -4.67}, "in_equilibrium_with": ["the phases into which the crystal would decompose, in its place", "elemental Se", "solid CaSe from the Materials Project", "solid Ga₂Se₃ from the Materials Project", "solid LiGaSe₂ from the Materials Project"]}, "unpaired_electrons": {"0": 1, "-1": 0}}, "structure": {"cell": {"a": 7.487, "c": 6.196}, "sites": [["Ca", "2a", 0, 0, 0], ["Ga", "4c", 0, 0.5, 0], ["Se", "8j", 0.1749, 0.6749, 0.25]], "relaxed_in": "r²SCAN+rVV10", "starting_structure": "a calculated one from the Alexandria database"}, "ground_state": {"method": "r²SCAN+rVV10", "program": "our DFT code", "energy_above_hull_meV_per_atom": 34, "magnetic_order": "none"}, "notes_on_the_results": {"notes": ["Aligned by the mean electrostatic potential, HSE06's valence-band top lies 0.27 eV below r²SCAN+rVV10's, and its conduction-band bottom 0.32 eV above r²SCAN+rVV10's, whose gap is 2.04 eV with the supercell's settings. Unless it is said below, a deep level stays put while those edges move, so its depth changes by that edge's shift.", "At the level (0/−1) the hole is localised on a single Se (one with 1 Ca and 2 Ga neighbours), though it is at the point of spreading. Its energy is taken from the orbital that it empties, in the distorted cell with that orbital filled, since r²SCAN would spread it out, and moves with the valence-band top from r²SCAN to HSE06. In our tests holes that spread this far over their neighbours came out 0.2 to 0.3 eV too deep in a cell of the usual size. It isn't known whether the defect can turn positive, since no starting structure put a second hole into the first one's distortion.", "At a charge of −1, it has 4 Se at 2.74 to 2.77 Å, where Ca had 8 Se at 3.17 Å and 4 Ga at 3.74 Å (of which 4 Ga are now 4.05 Å away and 4 Se are now 4.36 to 4.40 Å away), and lies 1.7 Å off the site. At a charge of 0 the defect has the localised hole. 48% of its orbital is on one Se, with 13% in all on two more Se nearby. The first Se's 2 bonds to Ga, of 2.39 Å, lengthen by 0.05 Å, and its bond to Ca, of 3.05 Å, lengthens by 0.25 Å.", "At a charge of +1 it or the atoms near it can rearrange, but the best such structure that was found misses being stable by 0.50 eV where it comes nearest: it has 8 Se at 2.89 to 3.46 Å and 4 Ga at 3.51 to 3.87 Å, where Ca had 8 Se at 3.17 Å and 4 Ga at 3.74 Å, and lies 0.3 Å off the site, and two Se have formed a bond of 2.41 Å.", "These energies put the crystal 25 meV per atom above its competing phases of other formulas, which is within the functional's error, so it is taken as level with them, which narrows the chemical potentials' range or fixes them.", "The following capture's numbers are only for information, and aren't settled, since the carrier is loosely trapped, and in GaN such a one's emission came out 0.8 eV too low. At a charge of 0 the defect can capture an electron from the conduction-band bottom, which frees 2.28 eV. The atoms then move, by 3.7 amu^½ Å in mass-weighted distance, and give 0.31 eV to phonons, so the emission peaks at 1.97 eV. Of that relaxation, 0.12 eV is the correction for the cell's size, mostly for the ions' polarisation beyond it. The motion and its forces are only those within the cell. By the forces that set off that motion, the phonons' mean energy is 23 meV, and so the Huang–Rhys factor is 14. That makes the band 0.20 eV wide at half its height in the cold, and 0.31 eV at 300 K. The two states' parabolas cross 3.2 eV up, which is the classical barrier to capture without light. Any error in HSE06's gap passes into these energies.", "With the Fermi level less than 1.22 eV below the conduction-band bottom its energy is below zero, so it would form until it had pushed the Fermi level back.", "Only the nearest neighbours are listed, so longer bonds may be left out. HSE06 often makes so wide a gap too narrow, by a few tenths of an eV or, in the widest, by over 2 eV, so levels may lie further from one edge or both than is given, and one just inside the true gap may be missed. The edges' error also passes into the formation energies of charged states, and of those with a shallow or localised carrier.", "The remaining notes are on the crystal's structure and ground state.", "The crystal lies 34 meV per atom above another structure of this formula, a measured one (COD 1537523) in space group Fddd."]}, "run_times": {"this_property": ["Our DFT code, r²SCAN single point, 2 runs (7 atoms): 6 s (45 k-points) and 11 s (6×6×6 k-mesh) on 4 vCPUs (AMD EPYC).", "Our DFT code, r²SCAN single point with band energies, 4 runs (7 atoms): from 4 s (5×5×5 k-mesh, bands at 4 k-points) to 14 s (45 k-points, bands at 61 k-points) on 4 vCPUs (AMD EPYC), summing to 35 s.", "Our DFT code, HSE06 single point with band energies (7 atoms, 45 k-points, bands at 6 k-points): 69 s on 16 vCPUs (Intel Xeon).", "Our DFT code, r²SCAN DFPT Γ-point phonons, permittivity and Born charges with their ground state (7 atoms, 5×5×5 k-mesh, further k-points of its own for the field's response): 53 s on 16 vCPUs (Intel Xeon).", "pydefect, finite-size charge corrections, 21 runs: 2 to 4 s each on 4 vCPUs, summing to 56 s.", "Its runs, timed or not, include those on the perfect crystal, and any on an element, but not those behind its hull of competing phases."]}}